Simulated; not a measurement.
{"formula": "Ba2Ca2BiSbO", "space_group": "I4mm", "property": "Seebeck coefficient against doping and temperature", "of": {"carriers": "holes"}, "method": {"name": "Boltzmann equation at a constant relaxation time, on HSE06's bands with spin–orbit coupling, as our own script fitted them to its levels and r²SCAN's", "program": "The DFT code and BoltzTraP2 26.3.1", "known_error": "In our tests on 16 doped crystals with gaps under 1 eV in r²SCAN, it missed 66 measured coefficients by 20 μV/K in the median, and nine in ten by under 70. Our checks add no k-points between the lines that a note describes, so a value can occasionally be off by several times what they show, above all where many bands cross near an edge, as in a supercell."}, "notes": ["The undoped values hang on the gap, and the coefficient above all on the assumption that electrons and holes have the same relaxation time. At 300 K they hold only for a perfect crystal, since a real one's defects can outnumber so few carriers.", "Each mass is that of one parabolic band with as many holes and the same conductivity or Seebeck coefficient. Those are of the holes alone, and count the undoped crystal's own among them.", "While one sign of carrier conducts, the coefficient depends on how the relaxation time changes with energy, and not on its length. The second set of values has scattering in proportion to the density of states, which in doped crystals missed measurements by more, nearly always falling short, and sometimes had the wrong sign.", "The highest power factor is sought among the dopings of 10¹⁷ to 10²¹ per cm³ that give the coefficient the carriers' own sign, and leave the Fermi level within 0.5 eV of the gap.", "Doping only moves the Fermi level in the static crystal's bands, which is crude at 10²¹ per cm³. Phonon drag and polarons are left out, and whether the crystal can be so doped or so heated isn't calculated.", "The remaining notes are on the crystal's structure and ground state.", "The ground state's two gaps alone don't show whether spin–orbit coupling has inverted the bands.", "Without spin–orbit coupling, the gap in r²SCAN+rVV10 of a compound of Pb, Bi or Po can be far wider than the real one, as it is in PbTe and Bi₂Te₃.", "With spin–orbit coupling a gap in r²SCAN+rVV10 is usually too narrow, unless the bands are inverted, so it needn't be nearer the real one than the gap without."], "caution": "Some of these results are doubtful; see the notes after them.", "structure": {"cell": {"a": 4.908, "c": 17.73}, "sites": [["Ba", "2a", 0, 0, 0], ["Ba", "2a", 0, 0, 0.3293], ["Ca", "4b", 0, 0.5, 0.1623], ["Bi", "2a", 0, 0, 0.7914], ["Sb", "2a", 0, 0, 0.5368], ["O", "2a", 0, 0, 0.1616]], "relaxed_in": "r²SCAN+rVV10", "starting_structure": "a calculated one from the Open Quantum Materials Database"}, "values": {"net_doping_per_cm3": [1e+18, 1e+19, 1e+20, 1e+21], "seebeck_coefficient_microvolt_per_K": {"300 K": [356, 176, 46, null], "600 K": [366, 256, 89, null], "900 K": [72, 267, 126, null]}, "seebeck_coefficient_with_scattering_by_density_of_states_microvolt_per_K": {"300 K": [290, 115, 26, null], "600 K": [262, 199, 52, null], "900 K": [-31, 193, 77, null]}, "seebeck_coefficient_by_axis_microvolt_per_K": {"a": {"300 K": [357, 177, 46, null], "600 K": [370, 257, 89, null], "900 K": [81, 268, 125, null]}, "c": {"300 K": [313, 120, null, null], "600 K": [34, null, null, null], "900 K": [-280, null, null, null]}}, "conductivity_over_relaxation_time_1e18_per_ohm_m_s": {"300 K": [0.15, 1.4, 9.7, null], "600 K": [0.14, 1.2, 8.9, null], "900 K": [0.44, 1.1, 7.9, null]}, "conductivity_over_relaxation_time_by_axis_1e18_per_ohm_m_s": {"a": {"300 K": [0.22, 2.1, 15, null], "600 K": [0.21, 1.7, 13, null], "900 K": [0.65, 1.6, 12, null]}, "c": {"300 K": [0.0061, 0.048, null, null], "600 K": [0.005, null, null, null], "900 K": [0.035, null, null, null]}}, "undoped_seebeck_coefficient_microvolt_per_K": {"300 K": -5, "600 K": -4, "900 K": -7}, "undoped_seebeck_coefficient_with_scattering_by_density_of_states_microvolt_per_K": {"300 K": -234, "600 K": -137, "900 K": -89}, "undoped_seebeck_coefficient_by_axis_microvolt_per_K": {"a": {"300 K": 13, "600 K": 9, "900 K": 3}, "c": {"300 K": -509, "600 K": -390, "900 K": -302}}, "undoped_conductivity_over_relaxation_time_1e18_per_ohm_m_s": {"300 K": 0.00062, "600 K": 0.073, "900 K": 0.44}, "undoped_conductivity_over_relaxation_time_by_axis_1e18_per_ohm_m_s": {"a": {"300 K": 0.00089, "600 K": 0.11, "900 K": 0.64}, "c": {"300 K": 6.2e-05, "600 K": 0.0072, "900 K": 0.041}}, "undoped_carriers_of_each_sign_per_cm3": {"300 K": 2000000000000000.0, "600 K": 2.9e+17, "900 K": 2.1e+18}, "fermi_level_below_the_valence_band_top_eV": {"300 K": [-0.04, 0.03, 0.18, null], "600 K": [-0.14, -0.02, 0.17, null], "900 K": [-0.2, -0.09, 0.14, null]}, "conductivity_mass_in_electron_masses": {"300 K": [0.19, 0.2, 0.29, null], "600 K": [0.24, 0.24, 0.32, null], "900 K": [0.28, 0.29, 0.35, null]}, "seebeck_mass_in_electron_masses": {"300 K": [0.34, 0.36, 0.33, null], "600 K": [0.36, 0.36, 0.34, null], "900 K": [0.36, 0.36, 0.35, null]}, "highest_power_factor_over_relaxation_time_1e10_W_per_m_K2_s": {"300 K": 4.5, "600 K": 9.5, "900 K": 14}, "doping_at_that_power_factor_per_cm3": {"300 K": 2e+19, "600 K": 3e+19, "900 K": 6e+19}, "seebeck_coefficient_at_that_power_factor_microvolt_per_K": {"300 K": 138, "600 K": 165, "900 K": 166}, "gap_of_these_bands_eV": 0.39}, "ground_state": {"method": "r²SCAN+rVV10", "program": "dft", "energy_above_hull_meV_per_atom": 1, "magnetic_order": "none"}, "notes_on_the_results": {"notes": ["The bands are r²SCAN's, corrected by a fit to HSE06's own levels at 47 k-points. Near the edges the fit misses a point that is left out of it by about 1 meV, on average.", "The bands have a gap of 0.39 eV, against a gap of 0.24 eV in r²SCAN with spin–orbit coupling. HSE06 was made self-consistent on a thin k-mesh, which can widen a narrow gap by about 0.05 eV.", "Within 0.3 eV of their top, the valence bands have maxima at the zone-boundary point k = (0, 0, 1) (one valley). Here k is in the reciprocal axes of the conventional cell. Valleys with a barrier of under 15 meV between them count as one. Where two bands cross, the interpolation can make the crossing look like a valley.", "The sums count the calculated bands' states within 1.2 eV of the band edges, with BoltzTraP2's limit on the Fermi function's argument (fd._FD_XMAX) set to 60. For the second set, our script finds the mean squared velocity at each energy in bins of 0.005 meV, on up to eight randomly shifted k-meshes.", "BoltzTraP2 interpolated the bands from 190 k-points that symmetry leaves distinct, and misses further points near the edges by about 1 meV. The crystal's lattice planes lie up to 8.9 Å apart, so each k-point near a band edge was put on a line of 12 across the zone, at right angles to those planes. As a check, the sums were repeated with lines of half as many, and with a Fourier series that is smoother from one line to the next, each time with other random shifts. That changes the given tables of Seebeck coefficients and conductivities by 3% or less, with a coefficient's size taken as at least 86 μV/K and at most 500. Any that it changes by over 5%, or doesn't give, is null, as is an axis's coefficient wherever its conductivity is. So is any mass or power factor that rests on one, or itself changes by over 10%, or whose best doping isn't settled. The values along an axis are null wherever it conducts under 2% as well as the best, since the fit's errors of a few meV can exceed the bands' own dispersion along it.", "The undoped crystal's own electrons and holes change the coefficient by 10 μV/K or more up to 10¹⁸ per cm³ at 600 K and up to 10¹⁹ at 900 K, and the second set's often at heavier doping and lower temperature too. Those values hang on the gap, and on giving electrons and holes the same relaxation time.", "A Seebeck coefficient is also null where the Fermi level would lie over 0.5 eV beyond the gap, which wasn't calculated.", "The values without an axis are for grains of all orientations side by side. It can conduct under 5% as well along c as it does at best, so the coefficient there is of little use, and a few carriers of the other sign can set it."]}, "run_times": {"this_property": ["r²SCAN single point, 2 runs (7 atoms): 8 s (75 k-points) and 12 s (243 k-points) on 4 vCPUs (AMD EPYC).", "r²SCAN single point with band energies, 2 runs (7 atoms, 100 k-points): 12 s (bands at 3 k-points) and 23 s (bands at 61 k-points) on 4 vCPUs (AMD EPYC).", "r²SCAN+SOC single point with band energies, 4 runs (7 atoms, 100 k-points): from 12 s (bands at 15 k-points) to 18 s (bands at 35 k-points) on 16 vCPUs (AMD EPYC), summing to 59 s.", "r²SCAN+SOC single point with band energies, 2 runs (7 atoms, 100 k-points): 30 s (bands at 6 k-points) and 57 s (bands at 8 k-points) on 4 vCPUs (Intel Xeon).", "Gaussian-process model of a hybrid's correction to the bands, 3 runs: 1 s each on 4 vCPUs (AMD EPYC), summing to 3 s.", "HSE06+SOC single point with band energies, 2 runs (7 atoms, 25 k-points, light settings): 81 s (bands at 18 k-points) and 1.7 min (bands at 23 k-points) on 16 vCPUs (AMD EPYC).", "r²SCAN+SOC single point with band energies (7 atoms, 100 k-points, bands at 89 k-points): 2.5 min on 16 vCPUs (Intel Xeon).", "BoltzTraP2, band interpolation and Boltzmann transport, 3 runs (7 atoms, 10 bands): from 14 s (190 irreducible k-points) to 26 s (160 irreducible k-points) on 4 vCPUs, summing to 66 s.", "BoltzTraP2, band interpolation and search for valleys (7 atoms, 10 bands, 107 irreducible k-points): 8 s on 4 vCPUs (Intel Xeon).", "Together these used 2.0 vCPU-hours."]}}